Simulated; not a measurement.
{"formula": "Sr2CuO2(CO3)", "space_group": "I4/m", "property": "orbital make-up of the electronic states", "method": {"name": "r²SCAN, with Löwdin's projections of the states", "program": "our DFT code", "known_error": "In our tests on 61 crystals, our DFT code and VASP agreed within 0.05 eV on a centre and 1 point on a share nine times in ten, but another choice of orbitals often changes a share by 10 to 60% of itself, and typically moves a centre by 0.1 eV, or by 0.3 for an early metal's d and 0.7 for a metal's p."}, "notes": ["Our DFT code projects the states on free atoms' orbitals, made orthogonal by Löwdin's method, and our own script averages over energy, so counts and shares are approximate.", "A shell's centre is the mean energy of the middle 80% of its filled states, over all its element's atoms, and its marks are the means around their 10% and 90% points. Its count includes its share of the bonds, so a formally empty shell has one too.", "What a shell has below the lowest energy that is counted, as in the 2s bands of N, O and F, is left out, so its count can be short.", "Energies are from the valence-band top, and states are counted down to −12 eV. A shell may have gaps between its marks, so its centre is a mean and needn't be a level. Weight in a distant band can pull a mark far out, and the centre too.", "The shares of the highest filled and the lowest empty state are means over any states that are degenerate with them. Those within 0.3 eV can differ, since a flatter band nearby can outweigh that state.", "The rest of the states lies in shells that aren't named, such as most elements' outer s, or in no orbital, as between the atoms. Most metals' empty p shells aren't projected on, so their neighbours' counts and shares take in part of that weight.", "The empty d shell of Sr is projected on for the shares, and not for the counts.", "The d shell of Sr is wide enough to take in part of the neighbours' states, so its weight in the filled states can be too high.", "The remaining notes are on the crystal's structure and ground state.", "r²SCAN can choose the wrong magnetic order, or give one to a crystal that really has none."], "caution": "The crystal's structure or ground state is in some doubt; see the notes after the results.", "values": {"filled_shells": {"Cu 3d": {"electrons_per_atom": 9.3, "centre_eV": -2.55, "lower_mark_eV": -4.8, "upper_mark_eV": -1.1}, "C 2p": {"electrons_per_atom": 1.4, "centre_eV": -7.84, "lower_mark_eV": -8.4, "upper_mark_eV": -7.2}, "O 2p": {"electrons_per_atom": 5.0, "centre_eV": -4.07, "lower_mark_eV": -8.2, "upper_mark_eV": -1.5}}, "shares_within_0.3_eV_of_the_valence_band_top_percent": {"O 2p": 58, "Cu 3d": 36, "the rest": 5}, "shares_within_0.3_eV_of_the_conduction_band_bottom_percent": {"Cu 3d": 63, "O 2p": 22, "Sr 4d": 1, "the rest": 14}, "shares_of_the_highest_filled_state_percent": {"O 2p": 62, "Cu 3d": 34, "the rest": 4}, "shares_of_the_lowest_empty_state_percent": {"Cu 3d": 66, "O 2p": 16, "Sr 4d": 1, "the rest": 16}}, "structure": {"cell": {"a": 7.788, "c": 15.051}, "sites": [["Sr", "4e", 0, 0, 0.1284], ["Sr", "4e", 0, 0, 0.3518], ["Sr", "8g", 0, 0.5, 0.1356], ["Cu", "8f", 0.25, 0.25, 0.25], ["C", "8h", 0.2447, 0.2642, 0], ["O", "8h", 0.0783, 0.266, 0], ["O", "16i", 0.0001, 0.2499, 0.2397], ["O", "16i", 0.1744, 0.2367, 0.4258]], "relaxed_in": "r²SCAN", "starting_structure": "a calculated one from the Materials Project"}, "ground_state": {"method": "r²SCAN", "program": "our DFT code", "energy_above_hull_meV_per_atom": 23, "magnetic_order": "antiferromagnetic"}, "notes_on_the_results": {"notes": ["The remaining notes are on the crystal's structure and ground state.", "The crystal's relaxation began in space group I-4 with 36 atoms in the primitive cell, and ended within 0.03 Å of the higher symmetry of space group I4/m.", "Without a U, the gap in r²SCAN of a compound with moments on an open d shell can be several times too narrow."]}, "run_times": {"this_property": ["Our DFT code, r²SCAN single point with density of states, 2 runs (36 atoms, 5×5×5 k-mesh, 8×8×8 k-mesh for the density of states, spin-polarised): 8.2 to 9.3 min each on 16 vCPUs (AMD EPYC).", "Of these, the runs added for the analysis of the shells (methods run: r²SCAN) used 2.2 vCPU-hours.", "Of these, the runs added for the analysis of the band edges (methods run: r²SCAN) used 2.5 vCPU-hours.", "A calculation may also rest on runs that weren't added for it."]}}